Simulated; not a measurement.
{"formula": "NiInZrS3", "space_group": "P-1", "property": "orbital make-up of the electronic states", "method": {"name": "r²SCAN, with Löwdin's projections of the states", "program": "our DFT code", "known_error": "In our tests on 61 crystals, our DFT code and VASP agreed within 0.05 eV on a centre and 1 point on a share nine times in ten, but another choice of orbitals often changes a share by 10 to 60% of itself, and typically moves a centre by 0.1 eV, or by 0.3 for an early metal's d and 0.7 for a metal's p."}, "notes": ["Our DFT code projects the states on free atoms' orbitals, made orthogonal by Löwdin's method, and our own script averages over energy, so counts and shares are approximate.", "A shell's centre is the mean energy of the middle 80% of its filled states, over all its element's atoms, and its marks are the means around their 10% and 90% points. Its count includes its share of the bonds, so a formally empty shell has one too.", "Energies are from the Fermi level, and states are counted down to −12 eV, or −17 for In 5s, In 5p, Zr 4d and S 3p. A shell may have gaps between its marks, so its centre is a mean and needn't be a level. Weight in a distant band can pull a mark far out, and the centre too.", "Densities of states are of both spins, and are converged to about 5%, except beside narrow peaks and in dips. Those at the Fermi level are averaged over about 0.1 eV, so beside a steep edge they take in its tail.", "The rest of the states lies in shells that aren't named, such as most elements' outer s, or in no orbital, as between the atoms. Most metals' empty p shells aren't projected on, so their neighbours' counts and shares take in part of that weight.", "These states are calculated without spin–orbit coupling, which would split In 5p.", "The remaining notes are on the crystal's structure and ground state.", "r²SCAN can give a metal moments that are too large, or that the real one lacks, and can choose the wrong order."], "caution": "The crystal's structure or ground state is in some doubt; see the notes after the results.", "structure": {"cell": {"a": 7.242, "b": 7.289, "c": 9.79, "alpha": 90.02, "beta": 90.28, "gamma": 104.77}, "sites": [["Ni", "2i", 0.0744, 0.0073, 0.251], ["Ni", "2i", 0.0743, 0.5294, 0.2498], ["In", "2i", 0.4707, 0.1173, 0.79], ["In", "2i", 0.4932, 0.6312, 0.7128], ["Zr", "2i", 0.0005, 0.2485, 0.5063], ["Zr", "2i", 0.0015, 0.2532, 0.9951], ["S", "2i", 0.1053, 0.777, 0.7502], ["S", "2i", 0.1304, 0.2835, 0.7508], ["S", "2i", 0.2494, 0.0636, 0.4452], ["S", "2i", 0.25, 0.0602, 0.0565], ["S", "2i", 0.25, 0.5623, 0.4441], ["S", "2i", 0.2498, 0.5658, 0.0575]], "relaxed_in": "r²SCAN", "starting_structure": "a calculated one from the Open Quantum Materials Database"}, "values": {"filled_shells": {"Ni 3d": {"electrons_per_atom": 8.7, "centre_eV": -2.04, "lower_mark_eV": -4.3, "upper_mark_eV": -0.6}, "In 5s": {"electrons_per_atom": 1.8, "centre_eV": -3.34, "lower_mark_eV": -6.4, "upper_mark_eV": -1.1}, "In 5p": {"electrons_per_atom": 1.0, "centre_eV": null, "lower_mark_eV": null, "upper_mark_eV": -1.4}, "Zr 4d": {"electrons_per_atom": 2.8, "centre_eV": null, "lower_mark_eV": null, "upper_mark_eV": -1.0}, "S 3p": {"electrons_per_atom": 4.6, "centre_eV": -3.84, "lower_mark_eV": -5.8, "upper_mark_eV": -1.3}}, "states_at_the_fermi_level_per_eV_per_atom": 0.2, "mean_states_per_eV_per_atom_in_ranges_from_the_fermi_level": {"−1.5 to 0 eV": 0.68, "−0.3 to 0 eV": 0.41, "0 to 0.3 eV": 0.26, "0 to 1.5 eV": 0.24}, "shares_at_the_fermi_level_percent": {"Ni 3d": 53, "S 3p": 29, "Zr 4d": 8, "In 5p": 3, "In 5s": 3, "the rest": 4}, "states_at_the_fermi_level_per_eV_per_atom_of_its_element": {"Ni 3d": 0.62, "In 5s": 0.037, "In 5p": 0.037, "Zr 4d": 0.091, "S 3p": 0.12}}, "ground_state": {"method": "r²SCAN", "program": "our DFT code", "energy_above_hull_meV_per_atom": 80, "magnetic_order": "ferromagnetic", "kind_of_order_is_decided_in_this_method": false}, "notes_on_the_results": {"notes": ["Part of In 5p lies far down, among the s bands, which pull its lower mark down to −13.7 eV, and can pull its centre too, which comes out at −5.86 eV, so neither is given as a value.", "Part of Zr 4d lies far down, among the s bands, which pull its lower mark down to −10.4 eV, and can pull its centre too, which comes out at −3.86 eV, so neither is given as a value.", "Within 1.5 eV of the Fermi level the density of states, per eV and atom and averaged over about 0.1 eV, is highest (0.93) at −1.30 eV. It stays above half of that from −2.43 to −0.18 eV, which reaches beyond those 1.5 eV. Within 1.5 eV of the Fermi level it is lowest (0.079) at +0.35 eV.", "The remaining notes are on the crystal's structure and ground state.", "The crystal's relaxation began in space group Cmcm with 12 atoms in the primitive cell, and didn't keep that symmetry.", "The magnetic order is undecided, since the lowest states are too close to rank with confidence.", "The ground state's bands, in r²SCAN, touch or overlap only slightly, and that functional can close a real gap."]}, "run_times": {"this_property": ["Our DFT code, r²SCAN single point with density of states (48 atoms, 45 k-points, 360-point k-mesh for the density of states, spin-polarised): 25 min on 16 vCPUs (AMD EPYC)."]}}